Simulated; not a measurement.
{"formula": "Co2V2O7", "space_group": "P2_1/c", "property": "electronic permittivity and Born charges", "method": {"name": "HSE06 perturbation theory, with the ions held, on the structure from r²SCAN+U (U = 2.3 eV on Co and 1 eV on V), in its magnetic order", "program": "dft", "known_error": "In our tests of HSE06 on 15 magnetic insulators, beside four in which it gave no value or didn't finish, the electronic permittivity was typically 6% from the measured one, and no crystal's mean error was much over 10%, except in two compounds of Eu, whose values were 20 and 51% too high."}, "notes": ["The indices and the reflectance, at normal incidence, hold well below the gap and above the vibrations, and the polarisability is by Clausius and Mossotti's relation. A single permittivity is a mean over directions, and the single index and the reflectance follow from the mean electronic permittivity. The principal indices are listed lowest first, and the birefringence is their spread.", "Tensors have x along a and y in the plane of a and b, and a Born tensor is that of the atom at its site's listed position, with a row for each direction of the field. An element's sites are numbered in the structure's order.", "The structure's stability wasn't tested in HSE06.", "The remaining notes are on the crystal's structure and ground state.", "In our tests on oxides, the gap in r²SCAN with a U missed measured ones by 0.5 eV on average, and was about as often too wide as too narrow.", "r²SCAN+U can choose the wrong magnetic order, or give one to a crystal that really has none."], "values": {"electronic_permittivity": 4.48, "refractive_index": 2.12, "principal_refractive_indices": [2.032, 2.157, 2.161], "birefringence": 0.129, "reflectance_below_the_gap": 0.128, "electronic_polarisability_Å3_per_formula_unit": 16.5, "electronic_permittivity_tensor": [[4.38, 0, 0.26], [0, 4.67, 0], [0.26, 0, 4.4]], "born_charges_e": [{"site": "Co1", "mean": 2.53, "tensor": [[2.64, -0.19, -0.07], [0.04, 2.49, 0.05], [0.27, -0.41, 2.46]]}, {"site": "Co2", "mean": 2.57, "tensor": [[2.57, -0.28, 0.12], [0.18, 2.62, 0.52], [0.12, 0.72, 2.53]]}, {"site": "V1", "mean": 4.21, "tensor": [[3.73, 0.38, 0.31], [0.08, 4.36, -0.2], [0.45, -0.39, 4.53]]}, {"site": "V2", "mean": 4.09, "tensor": [[3.99, -0.2, 0.82], [0.35, 4.77, -0.42], [0.37, -0.7, 3.51]]}, {"site": "O1", "mean": -1.9, "tensor": [[-2.79, -0.96, -0.79], [-1.18, -1.49, -0.7], [-0.8, -0.59, -1.42]]}, {"site": "O2", "mean": -1.98, "tensor": [[-2.66, -1.43, -0.3], [-1.54, -2.24, -0.22], [-0.44, -0.39, -1.04]]}, {"site": "O3", "mean": -1.81, "tensor": [[-0.89, 0.21, 0.03], [0.36, -1.84, -0.87], [0.24, -1.27, -2.69]]}, {"site": "O4", "mean": -2.01, "tensor": [[-1.14, -0.67, 0.74], [-0.59, -2.2, 1.19], [0.6, 1.45, -2.68]]}, {"site": "O5", "mean": -1.49, "tensor": [[-0.78, -0.3, 0.24], [-0.4, -2.35, 1.08], [0.29, 0.63, -1.33]]}, {"site": "O6", "mean": -2.17, "tensor": [[-1.75, -0.79, -0.28], [-0.6, -2.54, -1.62], [-0.31, -1.53, -2.22]]}, {"site": "O7", "mean": -2.05, "tensor": [[-2.94, -1.15, -0.83], [-1.21, -1.58, -0.68], [-0.78, -0.57, -1.64]]}]}, "structure": {"cell": {"a": 6.61, "b": 8.365, "c": 9.477, "beta": 100.61}, "sites": [["Co", "4e", 0.1462, 0.1215, 0.4636], ["Co", "4e", 0.3058, 0.1118, 0.1798], ["V", "4e", 0.194, 0.0195, 0.8136], ["V", "4e", 0.3612, 0.7418, 0.031], ["O", "4e", 0.0281, 0.0798, 0.2471], ["O", "4e", 0.1484, 0.6224, 0.9943], ["O", "4e", 0.1727, 0.1305, 0.9596], ["O", "4e", 0.2521, 0.1418, 0.6834], ["O", "4e", 0.3235, 0.6258, 0.6515], ["O", "4e", 0.3922, 0.6305, 0.3769], ["O", "4e", 0.4291, 0.1287, 0.3972]], "relaxed_in": "r²SCAN+U (U = 2.3 eV on Co and 1 eV on V)", "starting_structure": "a measured one from the Crystallography Open Database"}, "ground_state": {"method": "r²SCAN+U", "program": "dft", "energy_above_hull_meV_per_atom": 0, "magnetic_order": "antiferromagnetic"}, "run_times": {"this_property": ["HSE06 single point (44 atoms, 12 k-points, spin-polarised): 27 min on 16 vCPUs (AMD EPYC).", "HSE06 DFPT permittivity and Born charges with their ground state (44 atoms, 12 k-points, further k-points of its own for the field's response, spin-polarised): 21 min on 32 vCPUs (AMD EPYC).", "Together these used 19 vCPU-hours."]}}